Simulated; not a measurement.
{"formula": "Ta6MnAl", "space_group": "Pm-3", "property": "magnetocrystalline anisotropy and orbital moments", "method": {"name": "r²SCAN with spin–orbit coupling, by second variation with a local stand-in for r²SCAN's exchange–correlation kernel in the spins' response", "program": "dft", "known_error": "We haven't tested its orbital moments against measurements."}, "notes": ["Orbital moments are means over a site's atoms, within atomic spheres, in second variation, and positive where parallel to the atom's spin.", "The finest k-mesh has 250 points, with 85 empty bands and a smearing of 0.1 eV.", "The remaining notes are on the crystal's structure and ground state.", "r²SCAN can give a metal moments that are too large, or that the real one lacks, and can choose the wrong order."], "structure": {"cell": {"a": 5.156}, "sites": [["Ta", "6f", 0.2473, 0, 0.5], ["Mn", "1a", 0, 0, 0], ["Al", "1b", 0.5, 0.5, 0.5]], "relaxed_in": "r²SCAN", "starting_structure": "a calculated one from the Alexandria database"}, "values": {"anisotropy_constant_MJ_per_m3": null, "spin_magnetisation_T": 0.07, "orbital_moments_μB": {"spins along a": {"Ta": -0.034, "Mn": -0.036, "Al": 0.003}}}, "ground_state": {"method": "r²SCAN", "program": "dft", "energy_above_hull_meV_per_atom": 47, "magnetic_order": "ferrimagnetic"}, "notes_on_the_results": {"notes": ["Spin–orbit coupling is added to the collinear state by second variation. In r²SCAN the spin moments within atomic spheres are Ta −0.19, Mn 3.00 μB.", "The crystal and its order are cubic, so to second order in the coupling no direction is favoured. The fourth-order constant that is left isn't calculated. In a metal it is usually some hundredths of a MJ/m³, but can be much more where an atom has a large orbital moment."]}, "run_times": {"this_property": ["r²SCAN single point with force-theorem magnetic anisotropy (8 atoms, 250 k-points, spin-polarised): 39 s on 4 vCPUs (AMD EPYC)."]}}